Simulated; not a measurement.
{"formula": "C14H9Fe2O7PS2", "space_group": "P-1", "property": "Mössbauer parameters", "of": {"nucleus": "57Fe"}, "method": {"name": "r²SCAN+rVV10", "program": "dft", "known_error": "In our tests its isomer shifts missed 37 measured ones by 0.07 mm/s on average, and its splittings were typically a quarter off, but far more in FeSi, FeP and FeSe and where d orbitals are nearly degenerate."}, "notes": ["The parameters are for atoms at rest. Velocities are for the γ ray of 14.41 keV. The splitting has the sign of eQVzz, for the excited level's tabulated quadrupole moment Q of +160 mb (Stone, IAEA, INDC(NDS)-0833, 2021). A site's number counts its element's sites in the structure's order.", "The isomer shift is against α-iron, at room temperature, from the density at the nucleus by a straight line that is fitted to the measured shifts of 37 sites.", "The remaining notes are on the crystal's structure and ground state.", "In a crystal of molecules, the gap in r²SCAN+rVV10 was typically 35 to 45% narrower than by G₀W₀ in our tests."], "values": {"sites": {"Fe1": {"isomer_shift_mm_per_s": -0.19, "quadrupole_splitting_mm_per_s": -0.7, "Vzz_1e21_V_per_m2": -4.17, "asymmetry": 0.18, "Vzz_axis": "at 14° to its shortest bond (to C)"}, "Fe2": {"isomer_shift_mm_per_s": -0.19, "quadrupole_splitting_mm_per_s": -0.76, "Vzz_1e21_V_per_m2": -4.4, "asymmetry": 0.46, "Vzz_axis": "towards a neighbouring C"}}, "mean_isomer_shift_mm_per_s": -0.19}, "structure": {"cell": {"a": 7.186, "b": 9.108, "c": 13.378, "alpha": 101.8, "beta": 89.4, "gamma": 95.01}, "sites": [["Fe", "2i", 0.1205, 0.2087, 0.1453], ["Fe", "2i", 0.1598, 0.4877, 0.2122], ["H", "2i", 0.0144, 0.161, 0.3892], ["H", "2i", 0.0709, 0.6678, 0.5451], ["H", "2i", 0.2632, 0.0287, 0.4363], ["H", "2i", 0.305, 0.8776, 0.5632], ["H", "2i", 0.3198, 0.4324, 0.6697], ["H", "2i", 0.3458, 0.0006, 0.7476], ["H", "2i", 0.353, 0.2761, 0.7992], ["H", "2i", 0.4208, 0.167, 0.3383], ["H", "2i", 0.4424, 0.6585, 0.6238], ["C", "2i", 0.0288, 0.4665, 0.8552], ["C", "2i", 0.0305, 0.2834, 0.3987], ["C", "2i", 0.0929, 0.8091, 0.9228], ["C", "2i", 0.1208, 0.0291, 0.1753], ["C", "2i", 0.1834, 0.648, 0.3133], ["C", "2i", 0.2466, 0.1742, 0.0294], ["C", "2i", 0.2837, 0.0852, 0.5154], ["C", "2i", 0.2902, 0.2419, 0.5444], ["C", "2i", 0.3059, -0.0015, 0.5878], ["C", "2i", 0.3128, 0.5607, 0.1266], ["C", "2i", 0.3161, 0.3109, 0.6471], ["C", "2i", 0.3308, 0.0676, 0.6902], ["C", "2i", 0.3353, 0.2234, 0.7196], ["C", "2i", 0.4192, 0.289, 0.3495], ["P", "2i", 0.2591, 0.3543, 0.4505], ["O", "2i", 0.1443, 0.4382, 0.905], ["O", "2i", 0.121, 0.913, 0.1963], ["O", "2i", 0.1918, 0.7563, 0.3746], ["O", "2i", 0.2317, 0.8177, 0.9658], ["O", "2i", 0.2782, 0.5198, 0.4911], ["O", "2i", 0.3212, 0.1459, 0.9527], ["O", "2i", 0.4104, 0.6089, 0.071], ["S", "2i", 0.0398, 0.6714, 0.7206], ["S", "2i", 0.382, 0.3319, 0.2245]], "relaxed_in": "r²SCAN+rVV10", "starting_structure": "a measured one from the Crystallography Open Database"}, "ground_state": {"method": "r²SCAN+rVV10", "program": "dft", "energy_above_hull_meV_per_atom": 326, "magnetic_order": "none"}, "notes_on_the_results": {"notes": ["By Löwdin's projections, Fe1's d orbitals hold 6.91 electrons, and dxy + dx²−y² − (dxz + dyz)/2 − dz² is −0.14, with z along the axis of Vzz; Fe2's d orbitals hold 6.91 electrons, and dxy + dx²−y² − (dxz + dyz)/2 − dz² is −0.15, with z along the axis of Vzz. These counts move charge from anions to cations, so they compare only between sites with like neighbours, and to about 0.03 electron. A positive imbalance makes Vzz more positive, but uneven p orbitals, which aren't counted, often outweigh it."]}, "run_times": {"this_property": ["r²SCAN+rVV10 single point with electric field gradients (70 atoms, 60 k-points): 75 s on 16 vCPUs (Intel Xeon).", "r²SCAN+rVV10 single point (70 atoms, 60 k-points): 2.3 min on 16 vCPUs (Intel Xeon).", "Together these used 57 vCPU-minutes."]}}